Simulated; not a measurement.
{"material": "amorphous Sc₀.₇Ca₀.₃O₁.₁₆N₀.₁₃ on GaN", "family": "amorphous insulators on GaN and silicon carbide", "design": {"channel": "GaN", "host": "Sc", "guest": "Ca", "share": 0.3, "nitrogen": 0.1}, "what": "one cell of amorphous Sc₀.₇Ca₀.₃O₁.₁₆N₀.₁₃", "formula": "Ca14Sc32N6O53", "method": "Quenched from the melt with the learned potential PET-MAD, which also gave the vibrations, and relaxed with its cell in r²SCAN (our DFT code). The gap with vibrations is from one snapshot, so its difference from the gap at rest is noisy. A gap is at Γ. It passes over one filled level for every 20 anions, and up to as many empty ones that are spread over fewer than ten atoms. The optical permittivity is from r²SCAN in VASP.", "check_against_measurements": {"summary": "Barriers for holes were compared with 18 photoemission values from three groups, mostly of simple oxides on GaN. A change of insulator within one group's values was 0.63 eV off, against 1.03 eV for predicting no change, but among the metal oxides alone it was hardly better than predicting no change. Barriers for electrons failed the same check (1.6 eV off, no better than no change), and oxynitrides, the interface's own dipole and the other properties are unchecked.", "properties": {"barrier for holes": {"bar": "missed, with an error in a change of 0.63 eV, where 0.5 was allowed and predicting no change gives 1.03", "least_change_taken_as_resolved": "0.65 eV"}}, "failed": {"barrier for electrons": "an error in a change of 1.63 eV, against a bar of 0.50 and 1.60 for predicting no change"}}, "known_limit": "Against 12 measured cases on GaN and SiC, ten of this method's conduction edges were within about 0.8 eV, as often high as low. MgO's was about 3 eV too low, and that of an oxide of Al and Ti 1.5 eV too high. So a change in the barrier for electrons between insulators was no better than predicting none.", "caveats": ["By our own rule, a cell is partly crystallised if its cations' strongest Bragg peak is over half a perfect crystal's. Glassy ones have 0.15 to 0.4 of it, and some lie between.", "The hybrid's gaps of these glasses can miss those of real films by about 2 eV either way. Silica's is 9.9 eV against a measured 8.9 (Afanas'ev and Stesmans, 2000), and MgO's barriers on GaN are 2.3 eV for holes and 0.1 for electrons, against a measured 1.2 and 2.8 (Supardan and colleagues, 2019)."], "quench_ps": 13.8, "partly_crystallised": false, "gap_ev": {"r2scan": 3.204, "hse06": 4.036, "dielectric_dependent_pbe0": 4.737, "dielectric_dependent_pbe0_with_vibrations": 4.385}, "cations": {"Ca": {"anions_around": 6.0, "median_bond_angstrom": 2.392}, "Sc": {"anions_around": 5.438, "median_bond_angstrom": 2.098}}, "largest_force_left_ev_angstrom": 0.046, "structure_from_learned_potential": {"lattice_angstrom": [[11.351, 0.0, 0.0], [0.0, 11.351, 0.0], [0.0, 0.0, 11.351]], "sites_fractional": [["Sc", 0.0345, 0.391, 0.551], ["O", 0.0748, 0.4468, 0.7116], ["Sc", 0.4204, 0.4491, 0.042], ["Sc", 0.4868, 0.0465, 0.4373], ["Ca", 0.4694, 0.5722, 0.6079], ["Sc", 0.0421, 0.1251, 0.6236], ["O", 0.6953, 0.1495, 0.0886], ["Sc", 0.8584, 0.0338, 0.8947], ["Sc", 0.474, 0.229, 0.6808], ["O", 0.3559, 0.9754, 0.3384], ["Sc", 0.4127, 0.9363, 0.9895], ["O", 0.8313, 0.0852, 0.29], ["N", 0.9755, 0.9948, 0.5249], ["O", 0.5563, 0.3343, 0.9682], ["O", 0.8514, 0.837, 0.9118], ["O", 0.933, 0.6345, 0.385], ["O", 0.3611, 0.6832, 0.7469], ["Ca", 0.0524, 0.812, 0.4419], ["O", 0.2225, 0.8042, 0.5595], ["N", 0.9955, 0.0312, 0.7776], ["Sc", 0.5726, 0.5487, 0.3544], ["Sc", 0.2602, 0.7261, 0.9362], ["O", 0.4257, 0.1055, 0.0374], ["Ca", 0.2756, 0.5517, 0.3397], ["Ca", 0.1304, 0.0215, 0.9398], ["Sc", 0.3521, 0.1021, 0.2062], ["Sc", 0.9389, 0.8218, 0.0705], ["O", 0.9084, 0.3893, 0.4186], ["O", 0.4033, 0.6143, 0.9813], ["O", 0.8039, 0.4741, 0.9082], ["O", 0.6684, 0.5887, 0.5052], ["O", 0.3012, 0.2596, 0.271], ["Sc", 0.5104, 0.6717, 0.849], ["O", 0.7934, 0.22, 0.8584], ["Ca", 0.8848, 0.2695, 0.0444], ["O", 0.6775, 0.6532, 0.2522], ["Sc", 0.6017, 0.9374, 0.7341], ["Sc", 0.1877, 0.8516, 0.1827], ["Ca", 0.4922, 0.7182, 0.1679], ["O", 0.7787, 0.8707, 0.1494], ["O", 0.9558, 0.0296, 0.0421], ["O", 0.3356, 0.8148, 0.0917], ["Ca", 0.0568, 0.5539, 0.0311], ["Ca", 0.1507, 0.6359, 0.6715], ["O", 0.5099, 0.8515, 0.8689], ["Sc", 0.3369, 0.817, 0.427], ["O", 0.5558, 0.9101, 0.1082], ["N", 0.4835, 0.4753, 0.2024], ["Ca", 0.6209, 0.3141, 0.1654], ["O", 0.7541, 0.0003, 0.657], ["O", 0.009, 0.8765, 0.2422], ["O", 0.014, 0.2323, 0.201], ["O", 0.7672, 0.1858, 0.4961], ["Sc", 0.5824, 0.1446, 0.9489], ["Sc", 0.6627, 0.3939, 0.8397], ["Sc", 0.8138, 0.2617, 0.3414], ["O", 0.6466, 0.7673, 0.6854], ["N", 0.4286, 0.2048, 0.5115], ["Sc", 0.9165, 0.902, 0.6669], ["Sc", 0.8431, 0.6499, 0.5374], ["Sc", 0.4674, 0.3025, 0.3627], ["O", 0.6819, 0.0009, 0.8926], ["O", 0.9083, 0.647, 0.1393], ["O", 0.5008, 0.0916, 0.7844], ["Sc", 0.1666, 0.319, 0.1725], ["Ca", 0.338, 0.8752, 0.7005], ["N", 0.7969, 0.8128, 0.4593], ["Sc", 0.931, 0.3924, 0.7946], ["O", 0.0263, 0.3665, 0.9435], ["O", 0.2691, 0.9015, 0.8806], ["O", 0.1793, 0.4882, 0.5034], ["Sc", 0.7767, 0.1766, 0.677], ["O", 0.6505, 0.6819, 0.9679], ["Ca", 0.7278, 0.4027, 0.5443], ["Ca", 0.7805, 0.6516, 0.8001], ["O", 0.2167, 0.7459, 0.3188], ["Ca", 0.2086, 0.4069, 0.8466], ["N", 0.4697, 0.6989, 0.4075], ["Sc", 0.6156, 0.7903, 0.4966], ["O", 0.5862, 0.5324, 0.7717], ["O", 0.8476, 0.5085, 0.6644], ["O", 0.1086, 0.4784, 0.2201], ["Sc", 0.9981, 0.0572, 0.2119], ["O", 0.929, 0.266, 0.6561], ["O", 0.489, 0.9191, 0.5714], ["Sc", 0.6797, 0.8511, 0.9925], ["O", 0.1584, 0.6031, 0.8749], ["O", 0.4194, 0.4491, 0.4553], ["O", 0.1867, 0.0343, 0.1487], ["O", 0.1414, 0.2498, 0.5446], ["Sc", 0.8035, 0.0046, 0.456], ["O", 0.8156, 0.3916, 0.1888], ["O", 0.1085, 0.778, 0.0385], ["Ca", 0.7398, 0.5561, 0.0872], ["O", 0.6332, 0.9609, 0.3805], ["O", 0.5227, 0.148, 0.2741], ["Sc", 0.6651, 0.0171, 0.2102], ["O", 0.2626, 0.3764, 0.0367], ["O", 0.6464, 0.356, 0.3631], ["O", 0.9674, 0.7335, 0.6392], ["Sc", 0.8177, 0.7524, 0.2876], ["O", 0.6395, 0.2958, 0.6895], ["Sc", 0.943, 0.4974, 0.2778], ["Sc", 0.29, 0.3439, 0.5428], ["O", 0.3515, 0.355, 0.7061]]}, "structure_after_r2scan": {"lattice_angstrom": [[11.403, -0.109, -0.115], [-0.109, 11.167, -0.166], [-0.115, -0.166, 11.392]], "sites_fractional": [["Sc", 0.0473, 0.3676, 0.5581], ["O", 0.0518, 0.4528, 0.7131], ["Sc", 0.4283, 0.445, 0.0481], ["Sc", 0.4955, 0.0644, 0.4308], ["Ca", 0.4785, 0.6145, 0.6006], ["Sc", 0.0613, 0.1029, 0.6301], ["O", 0.6978, 0.1557, 0.0848], ["Sc", 0.8623, 0.0289, 0.879], ["Sc", 0.4484, 0.1951, 0.6998], ["O", 0.3598, 0.9857, 0.3332], ["Sc", 0.4219, 0.9487, 0.9686], ["O", 0.8353, 0.1055, 0.2947], ["N", 0.9764, 0.9893, 0.5185], ["O", 0.5817, 0.3616, 0.9845], ["O", 0.8415, 0.8357, 0.9077], ["O", 0.9375, 0.6408, 0.3699], ["O", 0.3567, 0.6811, 0.7527], ["Ca", 0.0582, 0.8142, 0.4256], ["O", 0.2231, 0.8029, 0.5538], ["N", 0.005, 0.0019, 0.7722], ["Sc", 0.5769, 0.5564, 0.3522], ["Sc", 0.2614, 0.7287, 0.9378], ["O", 0.438, 0.1183, 0.033], ["Ca", 0.2763, 0.5567, 0.3481], ["Ca", 0.1293, 0.0057, 0.9398], ["Sc", 0.3552, 0.1063, 0.1971], ["Sc", 0.9367, 0.8331, 0.0649], ["O", 0.929, 0.3939, 0.4242], ["O", 0.4036, 0.6135, 0.9934], ["O", 0.8252, 0.489, 0.9056], ["O", 0.6703, 0.579, 0.5087], ["O", 0.2993, 0.2642, 0.2651], ["Sc", 0.5041, 0.6571, 0.8573], ["O", 0.8302, 0.2118, 0.8629], ["Ca", 0.8874, 0.2581, 0.0554], ["O", 0.6757, 0.6583, 0.2463], ["Sc", 0.6004, 0.938, 0.7339], ["Sc", 0.1909, 0.8605, 0.1781], ["Ca", 0.4836, 0.7352, 0.1733], ["O", 0.7787, 0.8814, 0.1483], ["O", 0.9521, 0.0342, 0.0391], ["O", 0.3367, 0.8336, 0.0851], ["Ca", 0.0349, 0.5609, 0.0174], ["Ca", 0.1436, 0.633, 0.6746], ["O", 0.5214, 0.8373, 0.8706], ["Sc", 0.3412, 0.8321, 0.4267], ["O", 0.5572, 0.9163, 0.1036], ["N", 0.4725, 0.4654, 0.2184], ["Ca", 0.6283, 0.3158, 0.1716], ["O", 0.7593, 0.0044, 0.6661], ["O", 0.0119, 0.8844, 0.2388], ["O", 0.0257, 0.2418, 0.199], ["O", 0.7487, 0.1925, 0.504], ["Sc", 0.5909, 0.1601, 0.9413], ["Sc", 0.672, 0.4048, 0.8332], ["Sc", 0.8045, 0.2809, 0.3631], ["O", 0.6328, 0.7734, 0.6667], ["N", 0.4501, 0.2215, 0.5209], ["Sc", 0.9058, 0.8908, 0.6521], ["Sc", 0.8345, 0.6468, 0.5121], ["Sc", 0.4553, 0.3197, 0.347], ["O", 0.6774, 0.008, 0.8905], ["O", 0.9028, 0.6626, 0.1294], ["O", 0.457, 0.0453, 0.7927], ["Sc", 0.1714, 0.3263, 0.1516], ["Ca", 0.3401, 0.8757, 0.7006], ["N", 0.8012, 0.8151, 0.4566], ["Sc", 0.9314, 0.3689, 0.8079], ["O", 0.0363, 0.3596, 0.9576], ["O", 0.2714, 0.8979, 0.8747], ["O", 0.1873, 0.4822, 0.5157], ["Sc", 0.7824, 0.1955, 0.6794], ["O", 0.6542, 0.6737, 0.9607], ["Ca", 0.6253, 0.3798, 0.5614], ["Ca", 0.7818, 0.6617, 0.7956], ["O", 0.2243, 0.753, 0.3116], ["Ca", 0.2052, 0.406, 0.8493], ["N", 0.4739, 0.7115, 0.4024], ["Sc", 0.6157, 0.8133, 0.4844], ["O", 0.58, 0.5273, 0.7555], ["O", 0.7788, 0.3838, 0.6935], ["O", 0.1204, 0.489, 0.2076], ["Sc", 0.0038, 0.0675, 0.2108], ["O", 0.9549, 0.2393, 0.6594], ["O", 0.4838, 0.9314, 0.559], ["Sc", 0.6757, 0.8508, 0.9879], ["O", 0.1569, 0.6017, 0.8776], ["O", 0.4315, 0.4593, 0.469], ["O", 0.1852, 0.0428, 0.1467], ["O", 0.1641, 0.2342, 0.5555], ["Sc", 0.8088, 0.0174, 0.4518], ["O", 0.8214, 0.3966, 0.1966], ["O", 0.106, 0.7943, 0.029], ["Ca", 0.7416, 0.5532, 0.0824], ["O", 0.6391, 0.9688, 0.3766], ["O", 0.5227, 0.1593, 0.2723], ["Sc", 0.6687, 0.0244, 0.204], ["O", 0.2816, 0.3563, 0.0219], ["O", 0.6448, 0.366, 0.3652], ["O", 0.9305, 0.7054, 0.6535], ["Sc", 0.821, 0.7573, 0.275], ["O", 0.6086, 0.2391, 0.7618], ["Sc", 0.96, 0.4889, 0.2788], ["Sc", 0.3053, 0.3449, 0.555], ["O", 0.3426, 0.3318, 0.7244]]}, "run_times": ["r²SCAN and HSE06 on the channel's crystal in our DFT code (4 atoms): 11 s on 16 vCPUs (Intel Xeon).", "melt, quench and vibrations of the glass with PET-MAD, 6 runs (105 atoms): 922 to 1,402 s each on 4 vCPUs (AMD EPYC, Intel Xeon).", "r²SCAN relaxation of the glass in our DFT code, 6 runs (105 atoms): 171 to 815 s each on 16 vCPUs (AMD EPYC, Intel Xeon).", "levels of the glass in our DFT code, once with HSE06 and twice with dielectric-dependent PBE0, 6 runs (105 atoms): 298 to 610 s each on 16 vCPUs (AMD EPYC, Intel Xeon).", "melt and quench of the insulator on the channel with PET-MAD, 10 runs (291 atoms): 600 to 1,014 s each on 16 vCPUs (AMD EPYC, Intel Xeon).", "r²SCAN relaxation of the stack in our DFT code, 10 runs (381 atoms): 415 to 876 s each on 16 vCPUs (AMD EPYC, Intel Xeon)."]}